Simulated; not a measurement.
{"formula": "AgFeSe2", "space_group": "I-42d", "property": "relaxed structure and ground state", "method": {"name": "r²SCAN", "program": "ABINIT 10.8.3", "in_general": "The crystal is relaxed with density functional theory in ABINIT, a plane-wave PAW code, using r²SCAN, a meta-GGA functional, with spin. DFT starts from a learned potential's guess (PET-MAD or PET-OMat) where that lies near the starting structure, and from the starting structure too where the guess goes far. A few collinear magnetic orders are tried wherever a moment survives, and the relaxation keeps the starting symmetry unless such an order lowers it. All this is at 0 K, for perfectly ordered crystals, without zero-point energy, spin–orbit coupling, a Hubbard U or long-range dispersion forces. ABINIT's PAW files are the JTH set, which was made with PBE."}, "values": {"volume_Å3_per_atom": 23.99, "density_g_per_cm3": 5.57, "formation_energy_eV_per_atom": -0.314, "band_gap_eV": 0.67, "least_direct_gap_eV": 0.95, "magnetic_order": "antiferromagnetic", "net_spin_moment_μB_per_formula_unit": 0.0, "largest_atomic_spin_moment_μB": 3.46}, "structure": {"cell": {"a": 5.915, "c": 10.971}, "sites": [["Ag", "4a", 0, 0, 0], ["Fe", "4b", 0, 0, 0.5], ["Se", "8d", 0.289, 0.25, 0.125]], "relaxed_in": "r²SCAN", "starting_structure": "a calculated one from the Alexandria database", "before_relaxation": {"space_group": "I-42d", "cell": {"a": 5.92, "c": 11.084}, "sites": [["Ag", "4a", 0, 0, 0], ["Fe", "4b", 0, 0, 0.5], ["Se", "8d", 0.2869, 0.25, 0.125]]}}, "notes_on_the_results": {"notes": ["Relaxed AgFeSe₂: space group I-42d, 8 atoms in the primitive cell, 23.99 Å³ per atom, 5.57 g/cm³", "Neighbours: Ag has 4 Se at 2.64 Å [AgSe₄ tetrahedron, angles 106 to 118°]. Fe has 4 Se at 2.37 Å [FeSe₄ tetrahedron]. Se has 2 Fe at 2.37 Å (116° apart) and 2 Ag at 2.64 Å.", "Formation energy: −0.314 eV per atom, from fcc Ag (space group Fm-3m), ferromagnetic bcc Fe (space group Im-3m) and trigonal Se (space group P3_121).", "Magnetism: antiferromagnetic, with no net moment. Spins are opposed in all of the Fe–Fe pairs at 4.03 Å. The spins form alternating (001) layers, 2.7 Å apart. The moments within atomic spheres, whose radii are about 0.4 of each atom's shortest bond and so grow with it, are Fe ±3.46 μB.", "This is the lowest state found from 11 collinear starts. On the structure relaxed from parallel spins, rougher runs with fewer k-points give the states these energies in meV per Fe, by the share of Fe–Fe pairs that are opposed: this order (all at 4.07 Å and none at 5.92 Å), −402; 3/4 at 4.07 Å and half at 5.92 Å, −337; half at 4.07 Å and none at 5.92 Å, −248; half at 4.07 Å and all at 5.92 Å, −241; parallel, 0. With each relaxed and with the full k-points, this state lies 428 meV per Fe below parallel spins. The list leaves out further states, from −158 up. In the list, the state at 0 is a metal.", "Band gap (r²SCAN): 0.67 eV, indirect, from the zone-boundary point k = (0.5, 0.5, 0) to the zone-boundary point k = (0, 0, 1). The least direct gap is 0.95 eV, at the zone-boundary point k = (0.5, 0.5, 0). Here k is in the reciprocal axes of the conventional cell."]}, "run_times": {"this_calculation": ["The learned potential PET-OMat, first guess at the structure, which DFT may not use (8 atoms): 9 s on 4 vCPUs (AMD EPYC).", "ABINIT, r²SCAN single point, 16 runs: from 2.3 min (8 atoms, 147 k-points, light settings) to 84 min (8 atoms, 75 k-points, spin-polarised, light settings) on 16 vCPUs, summing to 9.0 h.", "The learned potential PET-OMat, finite-difference Hessian to precondition DFT's relaxation, 2 runs (8 atoms): 8 to 10 s each on 4 vCPUs.", "ABINIT, r²SCAN relaxation, 2 runs (8 atoms, spin-polarised, 4 steps): 19 min (5×5×5 k-mesh) and 28 min (75 k-points) on 16 vCPUs (Intel Xeon).", "ABINIT, r²SCAN single point with band energies (8 atoms, 5×5×5 k-mesh, bands at 115 k-points, spin-polarised): 97 min on 16 vCPUs (AMD EPYC).", "Together these used 183 vCPU-hours."]}}